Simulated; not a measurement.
{"formula": "Mg17AgZn11", "space_group": "Cm", "property": "electric field gradients and quadrupole couplings", "method": {"name": "r²SCAN", "program": "dft", "known_error": "In our tests on 74 crystals, 83 quadrupole couplings of various elements lay typically 10% from the measured ones, and within 25% four times in five, though small ones can be far off."}, "caution": "Some of these results are doubtful; see the notes after them.", "values": {"sites": null}, "structure": {"cell": {"a": 10.198, "b": 14.44, "c": 8.838, "beta": 125.59}, "sites": [["Mg", "2a", 0, 0, 0], ["Mg", "2a", -0.0032, 0, 0.6556], ["Mg", "2a", 0.3145, 0, 0.7128], ["Mg", "2a", 0.3462, 0, 0.3465], ["Mg", "2a", 0.6001, 0, 0.2832], ["Mg", "4b", 0.0149, 0.3009, 0.3152], ["Mg", "4b", 0.0391, 0.3567, 0.9983], ["Mg", "4b", 0.1975, 0.1986, 0.6837], ["Mg", "4b", 0.3274, 0.3296, 0.9981], ["Mg", "4b", 0.3415, 0.3423, 0.3949], ["Mg", "4b", 0.4412, 0.1595, 0.6], ["Ag", "2a", 0.8105, 0, 0.1762], ["Zn", "2a", 0.6282, 0, 0.8078], ["Zn", "4b", -0.0054, 0.1823, 0.8126], ["Zn", "4b", 0.0967, 0.0938, 0.3657], ["Zn", "4b", 0.1818, 0.1822, 0.1835], ["Zn", "4b", 0.2252, 0.4073, 0.6324], ["Zn", "4b", 0.2741, 0.0895, 0.9993]], "relaxed_in": "r²SCAN", "starting_structure": "a calculated one from the Alexandria database"}, "ground_state": {"method": "r²SCAN", "program": "dft", "energy_above_hull_meV_per_atom": 34, "magnetic_order": "none"}, "notes_on_the_results": {"notes": ["The gradients are for atoms at rest. Vzz is the tensor's principal value of largest size, in 10²¹ V/m², and η its asymmetry. C_Q is the size of eQVzz/h, for ⁶⁷Zn, which has spin 5/2 and Q = +122 mb (Stone, IAEA, INDC(NDS)-0833, 2021). A site's number counts its element's sites in the structure's order. None is given as a value, since a gradient at Zn didn't settle.", "At Zn1, Vzz = −0.69 at 34° to its shortest bond (to Zn) and η = 0.75, so ⁶⁷Zn has C_Q = 2.03 MHz and its highest NQR line at 0.560 MHz. A coarser mesh of k-points changes it by 21%.", "At Zn2, Vzz = +0.49 at 84° to its shortest bond (to Zn) and η = 0.82, so ⁶⁷Zn has C_Q = 1.43 MHz and its highest NQR line at 0.390 MHz. A coarser mesh of k-points changes it by 15%.", "At Zn3, Vzz = +0.62 at 80° to its shortest bond (to Zn) and η = 0.90, so ⁶⁷Zn has C_Q = 1.83 MHz and its highest NQR line at 0.493 MHz. A coarser mesh of k-points changes it by 21%.", "At Zn4, Vzz = −0.54 at 60° to its shortest bond (to Zn) and η = 0.69, so ⁶⁷Zn has C_Q = 1.58 MHz and its highest NQR line at 0.440 MHz. A coarser mesh of k-points changes it by 18%.", "The gradient at Zn5 didn't settle, since its Vzz of about +0.54 changes by 0.14 on a coarser mesh of k-points.", "At Zn6, Vzz = −0.56 at 80° to its shortest bond (to Zn) and η = 0.84, so ⁶⁷Zn has C_Q = 1.66 MHz and its highest NQR line at 0.450 MHz. A coarser mesh of k-points changes it by 13%.", "Vzz at other sites: Mg1 −0.15, Mg2 +0.77, Mg3 +0.42, Mg4 +0.77, Mg5 +0.50, Mg6 +0.50, Mg7 +0.43, Mg8 +0.53, Mg9 +0.94, Mg10 +0.46, Mg11 +0.45, Ag −1.32.", "At another element's site that isn't called unsure, a coarser mesh of k-points may change the gradient by up to a quarter, or by 0.04 × 10²¹ V/m² where it is small."]}, "run_times": {"this_property": ["r²SCAN single point with electric field gradients, 2 runs (29 atoms): 42 s (105 k-points) and 84 s (192 k-points) on 16 vCPUs (Intel Xeon)."]}}